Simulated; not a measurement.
{"material": "amorphous Zr₀.₆Sm₀.₄O₁.₈ on 4H-SiC", "family": "amorphous insulators on GaN and silicon carbide", "design": {"channel": "4H-SiC", "host": "Zr", "guest": "Sm", "share": 0.4, "nitrogen": 0}, "what": "one periodic stack of amorphous Zr₀.₆Sm₀.₄O₁.₈ and 4H-SiC(0001), with two interfaces", "formula": "Sm14Zr21C120H24O75Si120", "method": "Quenched from the melt with the learned potential PET-MAD, and partly relaxed in r²SCAN (our DFT code) with the channel's inner planes held. The barriers use this stack's line-up, HSE06 edges for the channel, and dielectric-dependent PBE0 edges for the vibrating glass. The channel is two mirrored halves, whose backs are capped with hydrogen and face each other across a gap.", "check_against_measurements": {"summary": "Barriers for holes were compared with 18 photoemission values from three groups, mostly of simple oxides on GaN. A change of insulator within one group's values was 0.63 eV off, against 1.03 eV for predicting no change, but among the metal oxides alone it was hardly better than predicting no change. Barriers for electrons failed the same check (1.6 eV off, no better than no change), and oxynitrides, the interface's own dipole and the other properties are unchecked.", "properties": {"barrier for holes": {"bar": "missed, with an error in a change of 0.63 eV, where 0.5 was allowed and predicting no change gives 1.03", "least_change_taken_as_resolved": "0.65 eV"}}, "failed": {"barrier for electrons": "an error in a change of 1.63 eV, against a bar of 0.50 and 1.60 for predicting no change"}}, "known_limit": "Against 12 measured cases on GaN and SiC, ten of this method's conduction edges were within about 0.8 eV, as often high as low. MgO's was about 3 eV too low, and that of an oxide of Al and Ti 1.5 eV too high. So a change in the barrier for electrons between insulators was no better than predicting none. Where our DFT code holds a lanthanide's 4f shell in the core, it uses pslibrary's PAW files with an added f projector. That projector was set by agreement with VASP, so a repeat in VASP isn't wholly independent.", "caveats": ["The learned potential treated Sm as Y. DFT has Sm with its 4f shell in the core, so the edges leave out any 4f levels.", "By our own rule, a cell is partly crystallised if its cations' strongest Bragg peak is over half a perfect crystal's. Glassy ones have 0.15 to 0.4 of it, and some lie between.", "The hybrid's gaps of these glasses can miss those of real films by about 2 eV either way. Silica's is 9.9 eV against a measured 8.9 (Afanas'ev and Stesmans, 2000), and MgO's barriers on GaN are 2.3 eV for holes and 0.1 for electrons, against a measured 1.2 and 2.8 (Supardan and colleagues, 2019)."], "quench_ps": 13.8, "partly_crystallised": false, "strongest_bragg_peak_of_the_cations": 0.434, "barriers_ev": {"electrons": 0.415, "holes": 2.199}, "r2scan_gap_at_one_k_point_ev": 2.433, "largest_force_left_ev_angstrom": 0.137, "structure_from_learned_potential": {"lattice_angstrom": [[9.228, 5.328, 0.0], [-9.228, 5.328, 0.0], [0.0, 0.0, 44.521]], "sites_fractional": [["Si", 0.0012, 0.505, 0.6158], ["Si", 0.1683, 0.8341, 0.6172], ["Si", 0.9977, 0.9998, 0.6173], ["Si", 0.1655, 0.3343, 0.6165], ["Si", 0.3331, 0.6681, 0.6159], ["Si", 0.33, 0.1657, 0.6162], ["Si", 0.4977, 0.5033, 0.6126], ["Si", 0.6648, 0.835, 0.6153], ["Si", 0.5008, 0.003, 0.6176], ["Si", 0.6661, 0.3378, 0.6154], ["Si", 0.8325, 0.6671, 0.6152], ["Si", 0.8317, 0.1692, 0.6173], ["C", 0.1686, 0.6703, 0.6015], ["C", 0.334, 0.0015, 0.6027], ["C", 0.1644, 0.1668, 0.6024], ["C", 0.3292, 0.5007, 0.6008], ["C", 0.4989, 0.8361, 0.602], ["C", 0.4969, 0.3335, 0.6015], ["C", 0.6668, 0.6696, 0.6008], ["C", 0.8328, 0.0023, 0.6025], ["C", 0.6658, 0.1685, 0.6024], ["C", 0.833, 0.5016, 0.6011], ["C", 0.0014, 0.8351, 0.6026], ["C", 0.9992, 0.3343, 0.6027], ["Si", 0.1671, 0.6676, 0.5592], ["Si", 0.3336, 0.0001, 0.5596], ["Si", 0.166, 0.1666, 0.5595], ["Si", 0.3318, 0.5, 0.5587], ["Si", 0.4996, 0.8342, 0.5593], ["Si", 0.4992, 0.3327, 0.5589], ["Si", 0.6671, 0.6675, 0.5586], ["Si", 0.8335, 0.0007, 0.5596], ["Si", 0.6665, 0.1666, 0.5596], ["Si", 0.8334, 0.5001, 0.559], ["Si", 0.0007, 0.8338, 0.5596], ["Si", 0.9997, 0.3332, 0.5596], ["C", 0.1667, 0.5, 0.545], ["C", 0.3333, 0.8333, 0.545], ["C", 0.1667, 1.0, 0.545], ["C", 0.3333, 0.3333, 0.545], ["C", 0.5, 0.6667, 0.545], ["C", 0.5, 0.1667, 0.545], ["C", 0.6667, 0.5, 0.545], ["C", 0.8333, 0.8333, 0.545], ["C", 0.6667, 1.0, 0.545], ["C", 0.8333, 0.3333, 0.545], ["C", 0.0, 0.6667, 0.545], ["C", 0.0, 0.1667, 0.545], ["Si", 0.1667, 0.5, 0.5024], ["Si", 0.3333, 0.8333, 0.5024], ["Si", 0.1667, 1.0, 0.5024], ["Si", 0.3333, 0.3333, 0.5024], ["Si", 0.5, 0.6667, 0.5024], ["Si", 0.5, 0.1667, 0.5024], ["Si", 0.6667, 0.5, 0.5024], ["Si", 0.8333, 0.8333, 0.5024], ["Si", 0.6667, 1.0, 0.5024], ["Si", 0.8333, 0.3333, 0.5024], ["Si", 0.0, 0.6667, 0.5024], ["Si", 0.0, 0.1667, 0.5024], ["C", 0.1667, 0.6667, 0.4883], ["C", 0.3333, 0.0, 0.4883], ["C", 0.1667, 0.1667, 0.4883], ["C", 0.3333, 0.5, 0.4883], ["C", 0.5, 0.8333, 0.4883], ["C", 0.5, 0.3333, 0.4883], ["C", 0.6667, 0.6667, 0.4883], ["C", 0.8333, 0.0, 0.4883], ["C", 0.6667, 0.1667, 0.4883], ["C", 0.8333, 0.5, 0.4883], ["C", 0.0, 0.8333, 0.4883], ["C", 0.0, 0.3333, 0.4883], ["Si", 0.1667, 0.6667, 0.4459], ["Si", 0.3333, 0.0, 0.4459], ["Si", 0.1667, 0.1667, 0.4459], ["Si", 0.3333, 0.5, 0.4459], ["Si", 0.5, 0.8333, 0.4459], ["Si", 0.5, 0.3333, 0.4459], ["Si", 0.6667, 0.6667, 0.4459], ["Si", 0.8333, 0.0, 0.4459], ["Si", 0.6667, 0.1667, 0.4459], ["Si", 0.8333, 0.5, 0.4459], ["Si", 0.0, 0.8333, 0.4459], ["Si", 0.0, 0.3333, 0.4459], ["C", 1.0, 0.5, 0.4319], ["C", 0.1667, 0.8333, 0.4319], ["C", 0.0, 0.0, 0.4319], ["C", 0.1667, 0.3333, 0.4319], ["C", 0.3333, 0.6667, 0.4319], ["C", 0.3333, 0.1667, 0.4319], ["C", 0.5, 0.5, 0.4319], ["C", 0.6667, 0.8333, 0.4319], ["C", 0.5, 1.0, 0.4319], ["C", 0.6667, 0.3333, 0.4319], ["C", 0.8333, 0.6667, 0.4319], ["C", 0.8333, 0.1667, 0.4319], ["Si", 1.0, 0.5, 0.3893], ["Si", 0.1667, 0.8333, 0.3893], ["Si", 0.0, 0.0, 0.3893], ["Si", 0.1667, 0.3333, 0.3893], ["Si", 0.3333, 0.6667, 0.3893], ["Si", 0.3333, 0.1667, 0.3893], ["Si", 0.5, 0.5, 0.3893], ["Si", 0.6667, 0.8333, 0.3893], ["Si", 0.5, 1.0, 0.3893], ["Si", 0.6667, 0.3333, 0.3893], ["Si", 0.8333, 0.6667, 0.3893], ["Si", 0.8333, 0.1667, 0.3893], ["C", 0.1667, 0.6667, 0.3752], ["C", 0.3333, 0.0, 0.3752], ["C", 0.1667, 0.1667, 0.3752], ["C", 0.3333, 0.5, 0.3752], ["C", 0.5, 0.8333, 0.3752], ["C", 0.5, 0.3333, 0.3752], ["C", 0.6667, 0.6667, 0.3752], ["C", 0.8333, 0.0, 0.3752], ["C", 0.6667, 0.1667, 0.3752], ["C", 0.8333, 0.5, 0.3752], ["C", 0.0, 0.8333, 0.3752], ["C", 0.0, 0.3333, 0.3752], ["H", 0.1667, 0.6667, 0.3511], ["H", 0.3333, 0.0, 0.3511], ["H", 0.1667, 0.1667, 0.3511], ["H", 0.3333, 0.5, 0.3511], ["H", 0.5, 0.8333, 0.3511], ["H", 0.5, 0.3333, 0.3511], ["H", 0.6667, 0.6667, 0.3511], ["H", 0.8333, 0.0, 0.3511], ["H", 0.6667, 0.1667, 0.3511], ["H", 0.8333, 0.5, 0.3511], ["H", 0.0, 0.8333, 0.3511], ["H", 0.0, 0.3333, 0.3511], ["Si", 0.9983, 0.4992, 0.9993], ["Si", 0.168, 0.8371, 0.9988], ["Si", 0.999, 0.9968, 0.0003], ["Si", 0.1701, 0.3378, 0.9998], ["Si", 0.3351, 0.6701, 0.9984], ["Si", 0.3368, 0.174, 0.9989], ["Si", 0.5029, 0.506, 0.0001], ["Si", 0.6643, 0.8355, 0.0009], ["Si", 0.5013, 0.0003, 0.9995], ["Si", 0.665, 0.3349, 0.0025], ["Si", 0.8363, 0.667, 0.9998], ["Si", 0.8399, 0.1704, 0.0004], ["C", 0.166, 0.6678, 0.0123], ["C", 0.3353, 0.0041, 0.0129], ["C", 0.1662, 0.1675, 0.0128], ["C", 0.3343, 0.5037, 0.0139], ["C", 0.4986, 0.8345, 0.0146], ["C", 0.4996, 0.3371, 0.0151], ["C", 0.6711, 0.671, 0.0137], ["C", 0.8345, 0.0013, 0.0142], ["C", 0.6693, 0.167, 0.0136], ["C", 0.8348, 0.5013, 0.0145], ["C", 0.0011, 0.8332, 0.0143], ["C", 0.0032, 0.3369, 0.0141], ["Si", 0.1665, 0.6667, 0.0557], ["Si", 0.3336, 0.0007, 0.0559], ["Si", 0.1668, 0.1668, 0.0561], ["Si", 0.3334, 0.5008, 0.0563], ["Si", 0.4993, 0.8332, 0.0566], ["Si", 0.4993, 0.3338, 0.0569], ["Si", 0.6676, 0.6674, 0.0564], ["Si", 0.8336, 0.0002, 0.0566], ["Si", 0.6669, 0.1661, 0.0565], ["Si", 0.834, 0.5007, 0.0568], ["Si", 0.0001, 0.8332, 0.0566], ["Si", 0.0008, 0.3343, 0.0566], ["C", 0.1667, 0.5, 0.0706], ["C", 0.3333, 0.8333, 0.0706], ["C", 0.1667, 1.0, 0.0706], ["C", 0.3333, 0.3333, 0.0706], ["C", 0.5, 0.6667, 0.0706], ["C", 0.5, 0.1667, 0.0706], ["C", 0.6667, 0.5, 0.0706], ["C", 0.8333, 0.8333, 0.0706], ["C", 0.6667, 1.0, 0.0706], ["C", 0.8333, 0.3333, 0.0706], ["C", 0.0, 0.6667, 0.0706], ["C", 0.0, 0.1667, 0.0706], ["Si", 0.1667, 0.5, 0.1131], ["Si", 0.3333, 0.8333, 0.1131], ["Si", 0.1667, 1.0, 0.1131], ["Si", 0.3333, 0.3333, 0.1131], ["Si", 0.5, 0.6667, 0.1131], ["Si", 0.5, 0.1667, 0.1131], ["Si", 0.6667, 0.5, 0.1131], ["Si", 0.8333, 0.8333, 0.1131], ["Si", 0.6667, 1.0, 0.1131], ["Si", 0.8333, 0.3333, 0.1131], ["Si", 0.0, 0.6667, 0.1131], ["Si", 0.0, 0.1667, 0.1131], ["C", 0.1667, 0.6667, 0.1273], ["C", 0.3333, 0.0, 0.1273], ["C", 0.1667, 0.1667, 0.1273], ["C", 0.3333, 0.5, 0.1273], ["C", 0.5, 0.8333, 0.1273], ["C", 0.5, 0.3333, 0.1273], ["C", 0.6667, 0.6667, 0.1273], ["C", 0.8333, 0.0, 0.1273], ["C", 0.6667, 0.1667, 0.1273], ["C", 0.8333, 0.5, 0.1273], ["C", 0.0, 0.8333, 0.1273], ["C", 0.0, 0.3333, 0.1273], ["Si", 0.1667, 0.6667, 0.1697], ["Si", 0.3333, 0.0, 0.1697], ["Si", 0.1667, 0.1667, 0.1697], ["Si", 0.3333, 0.5, 0.1697], ["Si", 0.5, 0.8333, 0.1697], ["Si", 0.5, 0.3333, 0.1697], ["Si", 0.6667, 0.6667, 0.1697], ["Si", 0.8333, 0.0, 0.1697], ["Si", 0.6667, 0.1667, 0.1697], ["Si", 0.8333, 0.5, 0.1697], ["Si", 0.0, 0.8333, 0.1697], ["Si", 0.0, 0.3333, 0.1697], ["C", 1.0, 0.5, 0.1837], ["C", 0.1667, 0.8333, 0.1837], ["C", 0.0, 0.0, 0.1837], ["C", 0.1667, 0.3333, 0.1837], ["C", 0.3333, 0.6667, 0.1837], ["C", 0.3333, 0.1667, 0.1837], ["C", 0.5, 0.5, 0.1837], ["C", 0.6667, 0.8333, 0.1837], ["C", 0.5, 1.0, 0.1837], ["C", 0.6667, 0.3333, 0.1837], ["C", 0.8333, 0.6667, 0.1837], ["C", 0.8333, 0.1667, 0.1837], ["Si", 1.0, 0.5, 0.2262], ["Si", 0.1667, 0.8333, 0.2262], ["Si", 0.0, 0.0, 0.2262], ["Si", 0.1667, 0.3333, 0.2262], ["Si", 0.3333, 0.6667, 0.2262], ["Si", 0.3333, 0.1667, 0.2262], ["Si", 0.5, 0.5, 0.2262], ["Si", 0.6667, 0.8333, 0.2262], ["Si", 0.5, 1.0, 0.2262], ["Si", 0.6667, 0.3333, 0.2262], ["Si", 0.8333, 0.6667, 0.2262], ["Si", 0.8333, 0.1667, 0.2262], ["C", 0.1667, 0.6667, 0.2404], ["C", 0.3333, 0.0, 0.2404], ["C", 0.1667, 0.1667, 0.2404], ["C", 0.3333, 0.5, 0.2404], ["C", 0.5, 0.8333, 0.2404], ["C", 0.5, 0.3333, 0.2404], ["C", 0.6667, 0.6667, 0.2404], ["C", 0.8333, 0.0, 0.2404], ["C", 0.6667, 0.1667, 0.2404], ["C", 0.8333, 0.5, 0.2404], ["C", 0.0, 0.8333, 0.2404], ["C", 0.0, 0.3333, 0.2404], ["H", 0.1667, 0.6667, 0.2644], ["H", 0.3333, 0.0, 0.2644], ["H", 0.1667, 0.1667, 0.2644], ["H", 0.3333, 0.5, 0.2644], ["H", 0.5, 0.8333, 0.2644], ["H", 0.5, 0.3333, 0.2644], ["H", 0.6667, 0.6667, 0.2644], ["H", 0.8333, 0.0, 0.2644], ["H", 0.6667, 0.1667, 0.2644], ["H", 0.8333, 0.5, 0.2644], ["H", 0.0, 0.8333, 0.2644], ["H", 0.0, 0.3333, 0.2644], ["Zr", 0.8231, 0.9915, 0.9372], ["O", 0.7597, 0.5088, 0.7429], ["O", 0.6608, 0.3388, 0.652], ["O", 0.7371, 0.1067, 0.7121], ["Zr", 0.0281, 0.3449, 0.9311], ["O", 0.4865, 0.5092, 0.6492], ["O", 0.91, 0.9085, 0.9077], ["O", 0.4345, 0.4523, 0.8743], ["Zr", 0.4624, 0.8284, 0.9284], ["Zr", 0.5409, 0.6676, 0.6836], ["Zr", 0.0287, 0.6427, 0.8698], ["O", 0.0055, 0.0438, 0.8561], ["O", 0.9008, 0.4534, 0.7842], ["Sm", 0.0374, 0.9497, 0.8108], ["Sm", 0.8219, 0.9864, 0.6877], ["O", 0.5963, 0.4091, 0.9139], ["O", 0.1952, 0.9003, 0.7811], ["O", 0.4373, 0.2528, 0.7712], ["Zr", 0.6598, 0.1936, 0.682], ["O", 0.5329, 0.5747, 0.7643], ["O", 0.1912, 0.648, 0.7135], ["O", 0.6578, 0.8501, 0.9642], ["O", 0.2979, 0.1549, 0.8991], ["O", 0.4312, 0.9767, 0.9029], ["Sm", 0.615, 0.9791, 0.8132], ["O", 0.8673, 0.6306, 0.9033], ["O", 0.1785, 0.6327, 0.7789], ["O", 0.5934, 0.4498, 0.8211], ["O", 0.1898, 0.3663, 0.9033], ["O", 0.1579, 0.8432, 0.9623], ["O", 0.6596, 0.3372, 0.9663], ["O", 0.1333, 0.8353, 0.841], ["Zr", 0.1832, 0.2188, 0.8708], ["O", 0.1758, 0.3377, 0.6543], ["O", 0.7314, 0.2574, 0.9186], ["O", 0.8459, 0.405, 0.6991], ["O", 0.5046, 0.0091, 0.6555], ["O", 0.5044, 0.5183, 0.9642], ["O", 0.6558, 0.8869, 0.9077], ["Zr", 0.5474, 0.4165, 0.7414], ["Zr", 0.1316, 0.2245, 0.7439], ["Sm", 0.3492, 0.6327, 0.7483], ["Sm", 0.0794, 0.4436, 0.6884], ["O", 0.3274, 0.4901, 0.7052], ["O", 0.4435, 0.8753, 0.7776], ["O", 0.6978, 0.7001, 0.8594], ["Zr", 0.7949, 0.2377, 0.8762], ["O", 0.4186, 0.9569, 0.8374], ["O", 0.732, 0.7498, 0.702], ["O", 0.3419, 0.673, 0.6531], ["Zr", 0.8006, 0.4636, 0.9333], ["O", 0.823, 0.1671, 0.6547], ["O", 0.173, 0.6088, 0.8416], ["Sm", 0.799, 0.2967, 0.7439], ["O", 0.1838, 0.8411, 0.6544], ["O", 0.8526, 0.5587, 0.8456], ["O", 0.6482, 0.2937, 0.8605], ["Zr", 0.7414, 0.3672, 0.8155], ["O", 0.249, 0.4166, 0.7734], ["Sm", 0.3481, 0.3223, 0.8054], ["Zr", 0.8097, 0.5864, 0.6926], ["O", 0.2117, 0.3735, 0.8385], ["O", 0.1385, 0.8267, 0.8973], ["O", 0.0083, 0.0498, 0.7177], ["O", 0.783, 0.9127, 0.8181], ["O", 0.6593, 0.1829, 0.7888], ["O", 0.2807, 0.1448, 0.8401], ["Zr", 0.3234, 0.8087, 0.6855], ["O", 0.6573, 0.8313, 0.6522], ["O", 0.3102, 0.9552, 0.7115], ["O", 0.3188, 0.1649, 0.6537], ["O", 0.9796, 0.4783, 0.9615], ["O", 0.7021, 0.0397, 0.8593], ["Zr", 0.7917, 0.9125, 0.8677], ["O", 0.0126, 0.519, 0.6515], ["O", 0.4836, 0.7916, 0.7083], ["O", 0.8674, 0.1747, 0.9633], ["Sm", 0.3752, 0.3827, 0.9301], ["O", 0.994, 0.9977, 0.6542], ["Zr", 0.2685, 0.7992, 0.8088], ["O", 0.9762, 0.4581, 0.8988], ["Sm", 0.497, 0.1636, 0.9318], ["O", 0.9864, 0.7456, 0.711], ["O", 0.5648, 0.4717, 0.6974], ["O", 0.0178, 0.3236, 0.7355], ["Sm", 0.6724, 0.6809, 0.8049], ["O", 0.3443, 0.6853, 0.9619], ["Sm", 0.0837, 0.4275, 0.8038], ["Zr", 0.0059, 0.8182, 0.9317], ["O", 0.8912, 0.3206, 0.8359], ["O", 0.85, 0.6584, 0.9622], ["Sm", 0.1309, 0.9703, 0.6898], ["O", 0.2956, 0.2259, 0.7174], ["O", 0.1138, 0.1439, 0.7848], ["O", 0.5758, 0.2268, 0.7221], ["O", 0.3481, 0.1947, 0.9623], ["Sm", 0.9984, 0.6792, 0.758], ["Zr", 0.3026, 0.9927, 0.8694], ["Zr", 0.3501, 0.3405, 0.6786], ["O", 0.1732, 0.3452, 0.9625], ["Sm", 0.4163, 0.0505, 0.7536], ["O", 0.9811, 0.9727, 0.963], ["Zr", 0.6454, 0.4932, 0.8704], ["Zr", 0.3506, 0.5825, 0.8592], ["O", 0.8886, 0.7456, 0.7892], ["O", 0.5024, 0.9985, 0.9623], ["O", 0.9145, 0.1634, 0.9048], ["O", 0.4685, 0.7082, 0.8259], ["O", 0.3556, 0.6803, 0.8969], ["O", 0.8271, 0.6613, 0.6515]]}, "structure_after_r2scan": {"lattice_angstrom": [[9.228, 5.328, 0.0], [-9.228, 5.328, 0.0], [0.0, 0.0, 44.521]], "sites_fractional": [["Si", 0.9989, 0.5038, 0.6154], ["Si", 0.1682, 0.8315, 0.6164], ["Si", 0.9968, 0.9984, 0.6167], ["Si", 0.1658, 0.3314, 0.6152], ["Si", 0.3312, 0.6643, 0.615], ["Si", 0.3295, 0.1626, 0.6148], ["Si", 0.4975, 0.501, 0.6117], ["Si", 0.6635, 0.8315, 0.6148], ["Si", 0.4992, 0.9998, 0.6165], ["Si", 0.6648, 0.3359, 0.6149], ["Si", 0.831, 0.665, 0.6147], ["Si", 0.8307, 0.167, 0.617], ["C", 0.167, 0.6671, 0.601], ["C", 0.3333, 0.9989, 0.6018], ["C", 0.1635, 0.1641, 0.6015], ["C", 0.3291, 0.4986, 0.6001], ["C", 0.4979, 0.8332, 0.6017], ["C", 0.4965, 0.3315, 0.6009], ["C", 0.6661, 0.6675, 0.6002], ["C", 0.8314, 0.0003, 0.6024], ["C", 0.6651, 0.1668, 0.6021], ["C", 0.8314, 0.4997, 0.6007], ["C", 0.0006, 0.8333, 0.6025], ["C", 0.9985, 0.333, 0.6027], ["Si", 0.1668, 0.667, 0.559], ["Si", 0.3334, 0.9995, 0.5592], ["Si", 0.1658, 0.1659, 0.5591], ["Si", 0.3318, 0.4997, 0.5584], ["Si", 0.4994, 0.8336, 0.5592], ["Si", 0.4993, 0.3325, 0.5586], ["Si", 0.667, 0.6672, 0.5584], ["Si", 0.8331, 0.0003, 0.5595], ["Si", 0.6664, 0.1664, 0.5594], ["Si", 0.8331, 0.4998, 0.5588], ["Si", 0.0005, 0.8334, 0.5596], ["Si", 0.9996, 0.333, 0.5596], ["C", 0.1667, 0.5, 0.545], ["C", 0.3333, 0.8333, 0.545], ["C", 0.1667, 1.0, 0.545], ["C", 0.3333, 0.3333, 0.545], ["C", 0.5, 0.6667, 0.545], ["C", 0.5, 0.1667, 0.545], ["C", 0.6667, 0.5, 0.545], ["C", 0.8333, 0.8333, 0.545], ["C", 0.6667, 1.0, 0.545], ["C", 0.8333, 0.3333, 0.545], ["C", 0.0, 0.6667, 0.545], ["C", 0.0, 0.1667, 0.545], ["Si", 0.1667, 0.5, 0.5024], ["Si", 0.3333, 0.8333, 0.5024], ["Si", 0.1667, 1.0, 0.5024], ["Si", 0.3333, 0.3333, 0.5024], ["Si", 0.5, 0.6667, 0.5024], ["Si", 0.5, 0.1667, 0.5024], ["Si", 0.6667, 0.5, 0.5024], ["Si", 0.8333, 0.8333, 0.5024], ["Si", 0.6667, 1.0, 0.5024], ["Si", 0.8333, 0.3333, 0.5024], ["Si", 0.0, 0.6667, 0.5024], ["Si", 0.0, 0.1667, 0.5024], ["C", 0.1667, 0.6667, 0.4883], ["C", 0.3333, 0.0, 0.4883], ["C", 0.1667, 0.1667, 0.4883], ["C", 0.3333, 0.5, 0.4883], ["C", 0.5, 0.8333, 0.4883], ["C", 0.5, 0.3333, 0.4883], ["C", 0.6667, 0.6667, 0.4883], ["C", 0.8333, 0.0, 0.4883], ["C", 0.6667, 0.1667, 0.4883], ["C", 0.8333, 0.5, 0.4883], ["C", 0.0, 0.8333, 0.4883], ["C", 0.0, 0.3333, 0.4883], ["Si", 0.1667, 0.6667, 0.4459], ["Si", 0.3333, 0.0, 0.4459], ["Si", 0.1667, 0.1667, 0.4459], ["Si", 0.3333, 0.5, 0.4459], ["Si", 0.5, 0.8333, 0.4459], ["Si", 0.5, 0.3333, 0.4459], ["Si", 0.6667, 0.6667, 0.4459], ["Si", 0.8333, 0.0, 0.4459], ["Si", 0.6667, 0.1667, 0.4459], ["Si", 0.8333, 0.5, 0.4459], ["Si", 0.0, 0.8333, 0.4459], ["Si", 0.0, 0.3333, 0.4459], ["C", 1.0, 0.5, 0.4319], ["C", 0.1667, 0.8333, 0.4319], ["C", 0.0, 0.0, 0.4319], ["C", 0.1667, 0.3333, 0.4319], ["C", 0.3333, 0.6667, 0.4319], ["C", 0.3333, 0.1667, 0.4319], ["C", 0.5, 0.5, 0.4319], ["C", 0.6667, 0.8333, 0.4319], ["C", 0.5, 1.0, 0.4319], ["C", 0.6667, 0.3333, 0.4319], ["C", 0.8333, 0.6667, 0.4319], ["C", 0.8333, 0.1667, 0.4319], ["Si", 1.0, 0.5, 0.3893], ["Si", 0.1667, 0.8333, 0.3893], ["Si", 0.0, 0.0, 0.3893], ["Si", 0.1667, 0.3333, 0.3893], ["Si", 0.3333, 0.6667, 0.3893], ["Si", 0.3333, 0.1667, 0.3893], ["Si", 0.5, 0.5, 0.3893], ["Si", 0.6667, 0.8333, 0.3893], ["Si", 0.5, 1.0, 0.3893], ["Si", 0.6667, 0.3333, 0.3893], ["Si", 0.8333, 0.6667, 0.3893], ["Si", 0.8333, 0.1667, 0.3893], ["C", 0.1667, 0.6667, 0.3752], ["C", 0.3333, 0.0, 0.3752], ["C", 0.1667, 0.1667, 0.3752], ["C", 0.3333, 0.5, 0.3752], ["C", 0.5, 0.8333, 0.3752], ["C", 0.5, 0.3333, 0.3752], ["C", 0.6667, 0.6667, 0.3752], ["C", 0.8333, 0.0, 0.3752], ["C", 0.6667, 0.1667, 0.3752], ["C", 0.8333, 0.5, 0.3752], ["C", 0.0, 0.8333, 0.3752], ["C", 0.0, 0.3333, 0.3752], ["H", 0.1667, 0.6667, 0.3511], ["H", 0.3333, 0.0, 0.3511], ["H", 0.1667, 0.1667, 0.3511], ["H", 0.3333, 0.5, 0.3511], ["H", 0.5, 0.8333, 0.3511], ["H", 0.5, 0.3333, 0.3511], ["H", 0.6667, 0.6667, 0.3511], ["H", 0.8333, 0.0, 0.3511], ["H", 0.6667, 0.1667, 0.3511], ["H", 0.8333, 0.5, 0.3511], ["H", 0.0, 0.8333, 0.3511], ["H", 0.0, 0.3333, 0.3511], ["Si", 0.9981, 0.4973, 0.999], ["Si", 0.17, 0.8357, 0.9996], ["Si", 0.0016, 0.9961, 0.0006], ["Si", 0.1688, 0.336, 0.9995], ["Si", 0.3344, 0.6667, 0.9993], ["Si", 0.337, 0.1724, 0.9989], ["Si", 0.5054, 0.5051, 0.0009], ["Si", 0.664, 0.833, 0.0015], ["Si", 0.5018, 0.9969, 0.9998], ["Si", 0.6624, 0.3298, 0.0034], ["Si", 0.8372, 0.6679, 0.0008], ["Si", 0.8392, 0.1676, 0.0005], ["C", 0.1657, 0.6654, 0.0127], ["C", 0.3368, 0.0032, 0.013], ["C", 0.167, 0.167, 0.0129], ["C", 0.3346, 0.5008, 0.0139], ["C", 0.4984, 0.8317, 0.015], ["C", 0.4993, 0.3352, 0.0155], ["C", 0.672, 0.6705, 0.0146], ["C", 0.8353, 0.9994, 0.0142], ["C", 0.6694, 0.1641, 0.0141], ["C", 0.8335, 0.499, 0.0142], ["C", 0.0031, 0.8328, 0.0148], ["C", 0.0025, 0.3351, 0.014], ["Si", 0.1662, 0.666, 0.0559], ["Si", 0.334, 0.0008, 0.056], ["Si", 0.1669, 0.1668, 0.056], ["Si", 0.3333, 0.5, 0.0563], ["Si", 0.4992, 0.8328, 0.0568], ["Si", 0.499, 0.3334, 0.0571], ["Si", 0.6678, 0.6674, 0.0568], ["Si", 0.8337, 0.9998, 0.0566], ["Si", 0.667, 0.1654, 0.0566], ["Si", 0.8339, 0.5002, 0.0567], ["Si", 0.0005, 0.8331, 0.0568], ["Si", 0.0006, 0.334, 0.0565], ["C", 0.1667, 0.5, 0.0706], ["C", 0.3333, 0.8333, 0.0706], ["C", 0.1667, 1.0, 0.0706], ["C", 0.3333, 0.3333, 0.0706], ["C", 0.5, 0.6667, 0.0706], ["C", 0.5, 0.1667, 0.0706], ["C", 0.6667, 0.5, 0.0706], ["C", 0.8333, 0.8333, 0.0706], ["C", 0.6667, 1.0, 0.0706], ["C", 0.8333, 0.3333, 0.0706], ["C", 0.0, 0.6667, 0.0706], ["C", 0.0, 0.1667, 0.0706], ["Si", 0.1667, 0.5, 0.1131], ["Si", 0.3333, 0.8333, 0.1131], ["Si", 0.1667, 1.0, 0.1131], ["Si", 0.3333, 0.3333, 0.1131], ["Si", 0.5, 0.6667, 0.1131], ["Si", 0.5, 0.1667, 0.1131], ["Si", 0.6667, 0.5, 0.1131], ["Si", 0.8333, 0.8333, 0.1131], ["Si", 0.6667, 1.0, 0.1131], ["Si", 0.8333, 0.3333, 0.1131], ["Si", 0.0, 0.6667, 0.1131], ["Si", 0.0, 0.1667, 0.1131], ["C", 0.1667, 0.6667, 0.1273], ["C", 0.3333, 0.0, 0.1273], ["C", 0.1667, 0.1667, 0.1273], ["C", 0.3333, 0.5, 0.1273], ["C", 0.5, 0.8333, 0.1273], ["C", 0.5, 0.3333, 0.1273], ["C", 0.6667, 0.6667, 0.1273], ["C", 0.8333, 0.0, 0.1273], ["C", 0.6667, 0.1667, 0.1273], ["C", 0.8333, 0.5, 0.1273], ["C", 0.0, 0.8333, 0.1273], ["C", 0.0, 0.3333, 0.1273], ["Si", 0.1667, 0.6667, 0.1697], ["Si", 0.3333, 0.0, 0.1697], ["Si", 0.1667, 0.1667, 0.1697], ["Si", 0.3333, 0.5, 0.1697], ["Si", 0.5, 0.8333, 0.1697], ["Si", 0.5, 0.3333, 0.1697], ["Si", 0.6667, 0.6667, 0.1697], ["Si", 0.8333, 0.0, 0.1697], ["Si", 0.6667, 0.1667, 0.1697], ["Si", 0.8333, 0.5, 0.1697], ["Si", 0.0, 0.8333, 0.1697], ["Si", 0.0, 0.3333, 0.1697], ["C", 1.0, 0.5, 0.1837], ["C", 0.1667, 0.8333, 0.1837], ["C", 0.0, 0.0, 0.1837], ["C", 0.1667, 0.3333, 0.1837], ["C", 0.3333, 0.6667, 0.1837], ["C", 0.3333, 0.1667, 0.1837], ["C", 0.5, 0.5, 0.1837], ["C", 0.6667, 0.8333, 0.1837], ["C", 0.5, 1.0, 0.1837], ["C", 0.6667, 0.3333, 0.1837], ["C", 0.8333, 0.6667, 0.1837], ["C", 0.8333, 0.1667, 0.1837], ["Si", 1.0, 0.5, 0.2262], ["Si", 0.1667, 0.8333, 0.2262], ["Si", 0.0, 0.0, 0.2262], ["Si", 0.1667, 0.3333, 0.2262], ["Si", 0.3333, 0.6667, 0.2262], ["Si", 0.3333, 0.1667, 0.2262], ["Si", 0.5, 0.5, 0.2262], ["Si", 0.6667, 0.8333, 0.2262], ["Si", 0.5, 1.0, 0.2262], ["Si", 0.6667, 0.3333, 0.2262], ["Si", 0.8333, 0.6667, 0.2262], ["Si", 0.8333, 0.1667, 0.2262], ["C", 0.1667, 0.6667, 0.2404], ["C", 0.3333, 0.0, 0.2404], ["C", 0.1667, 0.1667, 0.2404], ["C", 0.3333, 0.5, 0.2404], ["C", 0.5, 0.8333, 0.2404], ["C", 0.5, 0.3333, 0.2404], ["C", 0.6667, 0.6667, 0.2404], ["C", 0.8333, 0.0, 0.2404], ["C", 0.6667, 0.1667, 0.2404], ["C", 0.8333, 0.5, 0.2404], ["C", 0.0, 0.8333, 0.2404], ["C", 0.0, 0.3333, 0.2404], ["H", 0.1667, 0.6667, 0.2644], ["H", 0.3333, 0.0, 0.2644], ["H", 0.1667, 0.1667, 0.2644], ["H", 0.3333, 0.5, 0.2644], ["H", 0.5, 0.8333, 0.2644], ["H", 0.5, 0.3333, 0.2644], ["H", 0.6667, 0.6667, 0.2644], ["H", 0.8333, 0.0, 0.2644], ["H", 0.6667, 0.1667, 0.2644], ["H", 0.8333, 0.5, 0.2644], ["H", 0.0, 0.8333, 0.2644], ["H", 0.0, 0.3333, 0.2644], ["Zr", 0.8286, 0.9819, 0.9386], ["O", 0.7563, 0.495, 0.7416], ["O", 0.6587, 0.337, 0.6516], ["O", 0.718, 0.0916, 0.712], ["Zr", 0.0168, 0.3359, 0.9304], ["O", 0.4876, 0.5042, 0.6481], ["O", 0.9157, 0.8964, 0.9092], ["O", 0.4155, 0.4009, 0.8708], ["Zr", 0.4695, 0.8078, 0.9299], ["Zr", 0.5412, 0.6574, 0.6828], ["Zr", 0.0326, 0.6272, 0.8705], ["O", 0.9985, 0.0123, 0.8581], ["O", 0.9011, 0.4441, 0.7843], ["Sm", 0.0421, 0.9425, 0.8115], ["Sm", 0.8159, 0.9749, 0.6891], ["O", 0.5976, 0.4066, 0.9136], ["O", 0.202, 0.8872, 0.7815], ["O", 0.4017, 0.2343, 0.7681], ["Zr", 0.6543, 0.1854, 0.6804], ["O", 0.5355, 0.5624, 0.7617], ["O", 0.1939, 0.6428, 0.7129], ["O", 0.6562, 0.8424, 0.9647], ["O", 0.2982, 0.1235, 0.8997], ["O", 0.437, 0.9492, 0.9031], ["Sm", 0.6391, 0.0033, 0.815], ["O", 0.8938, 0.6208, 0.9064], ["O", 0.1786, 0.6162, 0.7788], ["O", 0.5981, 0.4322, 0.8198], ["O", 0.1783, 0.3349, 0.903], ["O", 0.1662, 0.8411, 0.963], ["O", 0.6482, 0.3203, 0.9672], ["O", 0.1374, 0.8142, 0.8413], ["Zr", 0.1775, 0.1848, 0.8729], ["O", 0.178, 0.3312, 0.6526], ["O", 0.7661, 0.2851, 0.9184], ["O", 0.8413, 0.3901, 0.6973], ["O", 0.5028, 0.0032, 0.6544], ["O", 0.5208, 0.5219, 0.9652], ["O", 0.6629, 0.8665, 0.9094], ["Zr", 0.5415, 0.3987, 0.7395], ["Zr", 0.1319, 0.209, 0.7447], ["Sm", 0.358, 0.6273, 0.748], ["Sm", 0.0817, 0.4344, 0.6863], ["O", 0.3347, 0.4878, 0.7028], ["O", 0.4539, 0.855, 0.7808], ["O", 0.7017, 0.6747, 0.8614], ["Zr", 0.8023, 0.2309, 0.8756], ["O", 0.4233, 0.928, 0.8385], ["O", 0.7291, 0.734, 0.7023], ["O", 0.335, 0.6622, 0.6522], ["Zr", 0.7873, 0.4679, 0.9379], ["O", 0.8207, 0.1653, 0.6545], ["O", 0.1742, 0.5913, 0.8414], ["Sm", 0.7978, 0.2881, 0.7428], ["O", 0.1874, 0.8358, 0.6532], ["O", 0.8487, 0.5225, 0.8481], ["O", 0.6356, 0.2627, 0.8607], ["Zr", 0.7431, 0.3582, 0.8143], ["O", 0.252, 0.4033, 0.7714], ["Sm", 0.3539, 0.3273, 0.8083], ["Zr", 0.8069, 0.5711, 0.6903], ["O", 0.1758, 0.3277, 0.8411], ["O", 0.1508, 0.8114, 0.8977], ["O", 0.0, 0.0269, 0.7213], ["O", 0.7711, 0.8936, 0.8211], ["O", 0.6394, 0.1824, 0.7854], ["O", 0.2737, 0.1169, 0.8399], ["Zr", 0.3256, 0.8021, 0.6843], ["O", 0.655, 0.8224, 0.6515], ["O", 0.3148, 0.9468, 0.7109], ["O", 0.3209, 0.159, 0.6521], ["O", 0.9768, 0.4766, 0.9612], ["O", 0.7022, 0.0243, 0.8638], ["Zr", 0.7861, 0.8882, 0.87], ["O", 0.003, 0.5197, 0.6512], ["O", 0.4907, 0.7904, 0.7063], ["O", 0.863, 0.1674, 0.9633], ["Sm", 0.3767, 0.3887, 0.9308], ["O", 0.9932, 0.9988, 0.6536], ["Zr", 0.2699, 0.7786, 0.809], ["O", 0.0091, 0.4399, 0.8908], ["Sm", 0.4954, 0.1491, 0.9311], ["O", 0.9844, 0.7285, 0.7082], ["O", 0.5629, 0.4591, 0.6961], ["O", 0.0195, 0.3071, 0.7339], ["Sm", 0.6681, 0.6667, 0.8036], ["O", 0.3403, 0.6747, 0.9628], ["Sm", 0.0772, 0.3945, 0.8021], ["Zr", 0.0203, 0.814, 0.9319], ["O", 0.8561, 0.2595, 0.83], ["O", 0.8527, 0.6641, 0.9633], ["Sm", 0.1314, 0.9651, 0.6892], ["O", 0.2812, 0.2102, 0.7136], ["O", 0.0814, 0.1406, 0.7869], ["O", 0.5682, 0.2222, 0.7204], ["O", 0.3475, 0.1921, 0.9622], ["Sm", 0.0045, 0.67, 0.7563], ["Zr", 0.3088, 0.9709, 0.8694], ["Zr", 0.3512, 0.3328, 0.6766], ["O", 0.1677, 0.3444, 0.9622], ["Sm", 0.42, 0.0389, 0.7546], ["O", 0.9903, 0.9731, 0.9634], ["Zr", 0.6307, 0.4627, 0.8689], ["Zr", 0.3151, 0.5297, 0.8624], ["O", 0.8922, 0.7334, 0.7893], ["O", 0.5045, 0.9883, 0.9628], ["O", 0.9054, 0.1464, 0.906], ["O", 0.4318, 0.5972, 0.8258], ["O", 0.3828, 0.6345, 0.902], ["O", 0.8219, 0.6595, 0.6509]]}, "definitions": "The barrier for holes is the channel's valence edge less the insulator's, and that for electrons is the insulator's conduction edge less the channel's. By our own rule, the glass's valence edge passes over one filled level for every 20 anions, which in oxides usually puts it 0.2 to 0.7 eV under the highest, and with nitrogen can put it further. Its conduction edge passes over up to as many empty levels that are spread over fewer than ten atoms.", "run_times": ["r²SCAN and HSE06 on the channel's crystal in our DFT code (8 atoms): 8 s on 16 vCPUs (Intel Xeon).", "melt, quench and vibrations of the glass with PET-MAD, 6 runs (98 atoms): 1,006 to 2,335 s each on 4 vCPUs (AMD EPYC, Intel Xeon).", "r²SCAN relaxation of the glass in our DFT code, 6 runs (98 atoms): 217 to 814 s each on 16 vCPUs (Intel Xeon).", "levels of the glass in our DFT code, once with HSE06 and twice with dielectric-dependent PBE0, 6 runs (98 atoms): 356 to 635 s each on 16 vCPUs (Intel Xeon).", "melt and quench of the insulator on the channel with PET-MAD, 10 runs (278 atoms): 809 to 1,934 s each on 16 vCPUs (AMD EPYC, Intel Xeon).", "r²SCAN relaxation of the stack in our DFT code, 10 runs (374 atoms): 261 to 964 s each on 16 vCPUs (Intel Xeon)."]}